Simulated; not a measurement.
{"formula": "KCrP2Se3S4", "space_group": "C2", "property": "magnetic ground state among collinear orders", "method": {"name": "r²SCAN+rVV10", "program": "dft", "known_error": "On insulators without a U in our tests, it told rightly whether a magnet has a net moment or is an antiferromagnet in 124 of 135, missed measured ordered moments by 0.4 μB on average, and gave an order to 9 of 22 that really have none. Its competing phases and elements may have used any of our builds. Put on one zero, their energies agreed within 0.13 meV per atom in nine of ten, but about one magnetic run in fifty ended in another state."}, "notes": ["The moments are spins alone, and a site's is that within a sphere whose radius is about 0.4 of its atom's shortest bond.", "Without a U, the gap in r²SCAN+rVV10 of a compound with moments on an open d shell can be several times too narrow."], "caution": "Some of these results are doubtful; see the notes after them.", "values": {"magnetic_order": "antiferromagnetic", "kind_of_order_is_decided_in_this_method": true, "net_moment_μB_per_formula_unit": 0.0, "site_moments_μB": {"Cr": [2.75, -2.75]}, "list_of_orders": [{"order": "the ground state's order (spins opposed in none of the Cr–Cr pairs at 6.46 Å and all at 6.57 Å)", "energy_meV_per_magnetic_atom": -5.0}, {"order": "spins opposed in all of the Cr–Cr pairs at 6.46 Å and all at 6.57 Å", "energy_meV_per_magnetic_atom": -4.7}, {"order": "spins opposed in none of the Cr–Cr pairs at 6.46 Å and half at 6.57 Å", "energy_meV_per_magnetic_atom": -4.1}, {"order": "spins opposed in all of the Cr–Cr pairs at 6.46 Å and half at 6.57 Å", "energy_meV_per_magnetic_atom": -3.4}, {"order": "parallel spins", "energy_meV_per_magnetic_atom": 0}]}, "structure": {"cell": {"a": 8.846, "b": 9.703, "c": 6.462, "beta": 95.63}, "sites": [["K", "2a", 0, 0, 0], ["Cr", "2b", 0, 0.3693, 0.5], ["P", "4c", 0.2041, 0.7114, 0.5812], ["Se", "2b", 0, 0.8538, 0.5], ["Se", "4c", 0.1601, 0.3427, 0.1975], ["S", "4c", 0.1459, 0.5359, 0.7196], ["S", "4c", 0.1719, 0.1975, 0.6648]], "relaxed_in": "r²SCAN+rVV10", "starting_structure": "a calculated one from the Open Quantum Materials Database"}, "ground_state": {"method": "r²SCAN+rVV10", "program": "dft", "energy_above_hull_meV_per_atom": 5}, "notes_on_the_results": {"notes": ["By their coarse meshes of k-points, the list's energies can be several meV off.", "Spins are parallel out to 6.46 Å, and opposed in all of the Cr–Cr pairs at 6.57 Å and in none at 8.85 Å. The spins form alternating (010) layers, 4.9 Å apart. With its spins parallel, the net moment is 3.00 μB per formula unit, which counts the spin outside the spheres too.", "This is the lowest state found from seven collinear starts. The list's distances and energies, per Cr, are from rougher runs with fewer k-points, on the structure relaxed from parallel spins. With the full k-points, and relaxed only where that promised a gain, this state lies 5.1 meV per Cr below parallel spins. Relaxing this order promised next to no gain, so its structure is the one to which the parallel start relaxed. The list leaves out further states, from +0.7 up."]}}